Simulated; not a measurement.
{"formula": "MnNi6Ge", "space_group": "P4/mmm", "property": "magnetocrystalline anisotropy and orbital moments", "method": {"name": "r²SCAN with spin–orbit coupling, in the projected form, by second variation, summed by tetrahedra", "program": "dft", "known_error": "On 20 ferromagnetic metals in our tests, given their measured structures and orders, it had the measured easy direction for 16 and the anisotropy constant within a factor of two for 10, but another order can reverse its sign. r²SCAN has no unique form for spins that can tilt. On 60 random magnets with small cells, in the DFT code but with smearing, older PAW data and coarser k-meshes, the spin–orbit part in its multicollinear form, which we trust less, differed from the projected form's by a median of 21%, and had the other sign for 6. In the projected form, second variation came within 10% of self-consistent runs for 56 of the 58 of those that had both."}, "notes": ["The anisotropy is for 0 K, and includes the dipolar energy. We haven't tested the orbital moments against measurements.", "An element's sites are numbered as they come in the structure.", "The remaining notes are on the crystal's structure and ground state.", "r²SCAN can give a metal moments that are too large, or that the real one lacks, and can choose the wrong order."], "values": {"anisotropy_constant_MJ_per_m3": -0.41, "anisotropy_energy_meV_per_magnetic_atom": -0.033, "easy_plane_at_right_angles_to": "c", "direction_is_clear_of_the_k_point_error": true, "field_that_turns_it_out_of_the_plane_T": 1.2, "spin_magnetisation_T": 0.86, "orbital_moments_μB": {"spins along c": {"Mn": 0.014, "Ni1": 0.02, "Ni2": 0.031}, "spins along a": {"Mn": 0.015, "Ni1": 0.029, "Ni2": 0.027}}}, "structure": {"cell": {"a": 5.009, "c": 3.548}, "sites": [["Mn", "1a", 0, 0, 0], ["Ni", "2f", 0, 0.5, 0], ["Ni", "4k", 0.2505, 0.2505, 0.5], ["Ge", "1c", 0.5, 0.5, 0]], "relaxed_in": "r²SCAN", "starting_structure": "a calculated one from the Alexandria database"}, "ground_state": {"method": "r²SCAN", "program": "dft", "energy_above_hull_meV_per_atom": 18, "magnetic_order": "ferromagnetic"}, "notes_on_the_results": {"notes": ["Spin–orbit coupling is added to the collinear state by second variation. In r²SCAN the spin moments within atomic spheres are Mn 3.56, Ni1 0.53, Ni2 0.57 μB. The magnetic atoms are taken to be those of Mn, Ni1 and Ni2.", "The spins lie in the plane at right angles to c. Along c they cost 0.0329 meV per magnetic atom more, so K = −0.41 MJ/m³, to within about 0.02 from the k-points and how they are summed.", "In meV per magnetic atom, the energy along a less that along c is made of −0.0336 from spin–orbit coupling in second variation with smearing, −0.0034 from removing the smearing and +0.0042 from the dipolar fields between the atoms (without a sample's shape). Half the change in each element's spin–orbit energy is Mn −0.0004, Ni −0.0241, Ge −0.0082. That splits what two elements cause together equally between them, and would add up to the first part if second order were exact.", "Orbital moments are means over a site's atoms, projected on orthogonalised (Löwdin) atomic orbitals, in second variation, and positive where parallel to the atom's spin.", "As a magnet it has no easy axis, and so no magnetic hardness.", "The dipolar part is summed over the spin density of the run without spin–orbit coupling. It leaves out each atom's field on itself, taking an atom to be all the points that lie nearest to it. With touching spheres as the atoms, it would be +0.0041 meV per magnetic atom, in place of +0.0042.", "In its projected form, r²SCAN sees the spin density only along the direction that is being tested, so a tilt of the spins away from that direction has no exchange field.", "The finest k-mesh has 3,456 points. The directions' energies are summed on it by tetrahedra, which have no smearing but converge more slowly with the k-mesh. The density, the spin and orbital moments and the elements' shares have a Gaussian smearing of 0.1 eV. The PAW data and the cutoff, of 528 eV, are the defaults of the DFT code."]}, "run_times": {"this_property": ["r²SCAN single point (8 atoms, 432 k-points, spin-polarised): 20 s on 4 vCPUs (Intel Xeon).", "NumPy and SciPy, dipolar sum over the spin density: 4 s on 4 vCPUs (Intel Xeon).", "r²SCAN single point with force-theorem magnetic anisotropy, continued from the converged state (8 atoms, 432 k-points, 3,456-point k-mesh for the non-self-consistent bands, spin-polarised): 3.0 min on 4 vCPUs (Intel Xeon).", "Together these used 14 vCPU-minutes."]}}